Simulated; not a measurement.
{"formula": "Ag2MnAlSe4", "space_group": "I-4", "property": "surface energy and work function", "of": {"face": "(1 1 0)", "terminations": ["Se, with AgAl at 0.09 Å beneath it as cut", "Se, with AgMn at 0.14 Å beneath it as cut"]}, "method": {"name": "r²SCAN+rVV10 on a slab", "program": "dft", "known_error": "In our r²SCAN tests on four faces of Fe and Ni, work functions were 0.25 to 1.0 eV too low, and Fe's mean surface energy matched measurement; other magnets' are untested."}, "notes": ["The slab was started in the crystal's magnetic order, and no other was tried at the face.", "The surface stress is rough: in our test on one face of a metal, it went from 0.8 to 1.9 N/m with the mesh and the thickness.", "The moments are sizes, for each element's outermost atoms, however deep those lie. Each is within a sphere whose radius is about 0.4 of its atom's shortest bond, so a change in that bond at the face changes the value by that alone.", "The cut breaks 4.2 Ag–Se (2.61 to 2.62 Å), 2.1 Al–Se (2.39 Å) and 2.1 Mn–Se (2.47 Å) bonds per nm², for the two new faces together.", "The slab's two sides differ, so its energy and stress are their means, and any pair of numbers is in the order of the terminations.", "The slab is bare and stoichiometric. A learned potential (PET-OMat) chose its cut and starting positions, from which r²SCAN+rVV10 relaxed it, with its middle held. A reconstruction may have been missed, and no other thickness was tried.", "The remaining notes are on the crystal's structure and ground state.", "Without a U, r²SCAN+rVV10 can turn an insulating sulfide or selenide with moments into a metal, as r²SCAN did GaV₄S₈ in our tests, though most such metals had no gap in HSE06 either.", "r²SCAN+rVV10 can give a metal moments that are too large, or that the real one lacks, and can choose the wrong order."], "caution": "The crystal's structure or ground state is in some doubt; see the notes after the results.", "values": {"mean_surface_energy_J_per_m2": 0.55, "work_function_eV": [5.87, 5.76], "mean_tensile_surface_stress_averaged_over_directions_N_per_m": 0.3, "outer_atoms_move_out_from_slab_middle_A": [{"Se": 0.38}, {"Se": 0.22}], "moment_within_spheres_of_topmost_atoms_μB": [{"Mn": 4.05}, {"Mn": 3.93}], "their_moment_within_spheres_in_the_crystal_μB": [{"Mn": 4.04}, {"Mn": 4.04}]}, "structure": {"cell": {"a": 5.897, "c": 11.292}, "sites": [["Ag", "2a", 0, 0, 0], ["Ag", "2c", 0, 0.5, 0.25], ["Mn", "2b", 0, 0, 0.5], ["Al", "2d", 0, 0.5, 0.75], ["Se", "8g", 0.2229, 0.2562, 0.6278]], "relaxed_in": "r²SCAN+rVV10", "starting_structure": "a calculated one from the Alexandria database", "slab": {"atoms": 24, "thickness_A": 12.5, "surface_cell": {"a": 7.02, "b": 7.02, "gamma": 107.1}}}, "ground_state": {"method": "r²SCAN+rVV10", "program": "dft", "energy_above_hull_meV_per_atom": 58, "magnetic_order": "ferromagnetic"}, "notes_on_the_results": {"notes": ["Another cut of this face gives 0.62 J/m², as the mean of its two sides.", "The remaining notes are on the crystal's structure and ground state.", "The Mn ions lie on a symmetry axis and, by a rough count from the net moment, may have their d level partly filled. Uniform strains that split it led to no clearly lower state, but no run started from a Jahn–Teller distortion that alternates from ion to ion. So r²SCAN+rVV10 could have missed a gap that needs such a distortion, or an order of the orbitals or charges."]}, "run_times": {"this_property": ["The learned potential PET-OMat, first guess at the structure, which DFT may not use (8 atoms): 13 s on 4 vCPUs (Intel Xeon).", "The learned potential PET-OMat, screening and relaxations of candidate slabs, 3 runs (at most 96 atoms): from 49 s (1 face) to 6.0 min (14 faces) on 16 vCPUs (AMD EPYC), summing to 8.0 min.", "r²SCAN+rVV10 relaxation in a fixed cell, 5 runs (spin-polarised, cell with vacuum): from 86 s (24 atoms, 36 k-points, 6 steps) to 18 min (48 atoms, 18 k-points, 12 steps) on 16 vCPUs, summing to 26 min.", "r²SCAN+rVV10 single point, 10 runs (spin-polarised): from 46 s (16 atoms, 100 k-points, cell with vacuum) to 6.4 min (16 atoms, 520 k-points) on 16 vCPUs, summing to 28 min.", "Together these used 17 vCPU-hours.", "These runs were for 5 cuts of its faces together."]}}